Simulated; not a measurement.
{"formula": "Zr3Ag5", "space_group": "P4/mmm", "property": "electric field gradients and quadrupole couplings", "method": {"name": "r²SCAN", "program": "dft", "known_error": "In our tests on 74 crystals, 83 quadrupole couplings of various elements lay typically 10% from the measured ones, and within 25% four times in five, though small ones can be far off."}, "notes": ["The gradients are for atoms at rest. Vzz is the tensor's principal value of largest size. A coupling is the size of eQVzz/h, for the isotope's tabulated quadrupole moment Q (Stone, IAEA, INDC(NDS)-0833, 2021). A site's number counts its element's sites in the structure's order."], "caution": "Some of these results are doubtful; see the notes after them.", "structure": {"cell": {"a": 3.354, "c": 13.853}, "sites": [["Zr", "1a", 0, 0, 0], ["Zr", "2h", 0.5, 0.5, 0.1464], ["Ag", "1b", 0, 0, 0.5], ["Ag", "2g", 0, 0, 0.2755], ["Ag", "2h", 0.5, 0.5, 0.3882]], "relaxed_in": "r²SCAN", "starting_structure": "a calculated one from the Alexandria database"}, "values": {"sites": {"Zr1": {"Vzz_1e21_V_per_m2": 6.82, "asymmetry": 0.0, "Vzz_axis": "along c", "isotope": "91Zr", "quadrupole_coupling_size_MHz": 29.0, "highest_NQR_line_MHz": 8.7}, "Zr2": {"Vzz_1e21_V_per_m2": 2.21, "asymmetry": 0.0, "Vzz_axis": "along c", "isotope": "91Zr", "quadrupole_coupling_size_MHz": 9.42, "highest_NQR_line_MHz": 2.82}, "Ag1": {"Vzz_1e21_V_per_m2": 0.7, "asymmetry": 0.0}, "Ag2": {"Vzz_1e21_V_per_m2": -5.03, "asymmetry": 0.0}, "Ag3": {"Vzz_1e21_V_per_m2": -0.09, "asymmetry": 0.0}}}, "ground_state": {"method": "r²SCAN", "program": "dft", "energy_above_hull_meV_per_atom": 72, "magnetic_order": "none"}, "notes_on_the_results": {"notes": ["At Ag1, Ag2 and Ag3, a coarser mesh of k-points may change the gradient by up to a quarter, or by 0.04 × 10²¹ V/m² where it is small."]}, "run_times": {"this_property": ["r²SCAN single point with electric field gradients (8 atoms, 2,592 k-points): 12 s on 16 vCPUs (AMD EPYC).", "r²SCAN single point with electric field gradients (8 atoms, 1,176 k-points): 22 s on 4 vCPUs (AMD EPYC).", "Together these used 4.7 vCPU-minutes."]}}